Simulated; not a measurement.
{"material": "amorphous As₂₆Te₄₀Se₃₄", "nominal_atomic_percent": {"As": 26.0, "Se": 34.0, "Te": 40.0}, "how_its_cells_were_made": "A learned potential (a NEP) cooled 6 melts of about 100 atoms (starting temperature 1200 K) at 0.7 K/ps, under 0.3 GPa, and another, PET-MAD, annealed them. VASP, in r²SCAN+rVV10 without spin, then relaxed each glass's atoms and volume at 0 K. The melts were cooled under a load, which was chosen to bring six trial glasses near their measured densities. So fast a quench leaves more disorder than a real glass has, and the composition may really crystallise or unmix.", "cell": "Number 4 of 6. One cell's values scatter about the glass's.", "atoms_in_the_cell": {"As": 26, "Se": 34, "Te": 40}, "structure": {"method": "A learned potential's quench, last relaxed in r²SCAN+rVV10 by our DFT code.", "cubic_cell_side_angstrom": 14.841, "positions_angstrom": {"As": [[1.3, 8.94, 14.5], [8.09, 2.91, 7.4], [9.15, 13.02, 13.84], [10.82, 6.5, 1.09], [4.66, 6.55, 3.65], [5.38, 13.71, 0.8], [6.29, 9.94, 13.74], [5.07, 8.64, 6.66], [8.97, 11.43, 10.61], [10.62, 5.47, 6.48], [5.92, 4.04, 10.08], [9.45, 13.0, 7.5], [1.71, 10.39, 6.54], [2.14, 6.05, 12.88], [3.3, 3.87, 12.48], [14.71, 0.24, 0.35], [7.51, 7.98, 1.91], [11.7, 2.14, 7.52], [5.07, 2.37, 0.46], [8.07, 7.43, 9.14], [0.01, 4.08, 6.55], [12.81, 9.12, 2.77], [4.52, 3.43, 6.75], [12.21, 12.48, 3.47], [3.69, 7.52, 9.84], [2.09, 2.82, 1.4]], "Se": [[12.4, 10.39, 4.79], [12.87, 2.99, 5.62], [10.2, 10.93, 8.57], [9.39, 14.33, 9.59], [11.08, 4.78, 2.8], [8.48, 6.28, 0.48], [6.76, 4.88, 7.98], [8.89, 4.12, 5.44], [10.65, 11.93, 12.3], [6.24, 1.82, 6.24], [9.78, 12.63, 3.25], [3.89, 3.17, 9.12], [8.79, 0.49, 13.0], [14.04, 6.17, 7.39], [1.91, 2.34, 13.69], [5.35, 6.19, 11.07], [1.29, 8.96, 2.09], [12.73, 11.19, 1.47], [5.28, 7.26, 1.37], [3.79, 6.75, 7.6], [6.59, 9.23, 8.47], [14.66, 2.07, 1.9], [7.68, 10.15, 0.81], [5.36, 4.17, 13.76], [2.83, 1.87, 5.89], [10.19, 1.08, 5.91], [10.78, 4.18, 8.49], [10.54, 8.32, 2.64], [0.32, 12.39, 6.61], [0.21, 3.11, 8.74], [5.45, 0.44, 13.86], [10.94, 1.42, 12.68], [3.32, 10.5, 8.27], [9.79, 7.61, 7.39]], "Te": [[2.83, 14.25, 8.57], [8.8, 8.85, 11.29], [0.27, 9.23, 11.27], [14.53, 10.86, 13.57], [11.76, 13.81, 6.57], [13.15, 11.41, 7.96], [14.26, 12.41, 10.41], [2.81, 11.77, 4.58], [3.41, 14.57, 2.39], [13.68, 5.34, 3.11], [1.84, 13.53, 12.48], [7.52, 2.49, 1.43], [11.37, 6.61, 11.62], [12.16, 14.21, 0.72], [13.77, 7.65, 14.46], [11.19, 3.17, 14.52], [2.35, 3.81, 4.19], [3.83, 10.8, 14.52], [13.22, 4.6, 11.4], [3.62, 9.75, 2.9], [12.66, 8.61, 10.18], [1.05, 13.22, 1.81], [6.04, 13.58, 6.03], [6.92, 0.2, 9.78], [5.04, 3.95, 3.33], [1.86, 5.47, 1.41], [1.45, 6.15, 10.31], [14.72, 5.02, 13.89], [9.16, 10.76, 4.91], [0.26, 0.66, 7.91], [5.59, 12.79, 8.72], [6.74, 7.15, 5.1], [3.12, 0.68, 10.94], [6.42, 11.2, 4.71], [3.31, 11.29, 11.81], [6.79, 12.36, 12.75], [6.99, 0.07, 2.61], [11.15, 1.55, 1.97], [13.52, 0.18, 10.17], [14.1, 7.25, 5.01]]}}, "density": {"method": "The volume that VASP's r²SCAN+rVV10 gave after the learned potential's quench.", "known_error": "It was about 4% under the measured density in 32 chalcogenide glasses and films.", "g_per_cm3": 4.95}, "thermal_conductivity": {"method": "Calculated by the harmonic theory of Allen and Feldman, in r²SCAN+rVV10 without spin, by our plane-wave PAW DFT code. That relaxed the cell's atoms again at its volume, to 0.003 eV/Å, and found its force constants by perturbation theory, at 300 eV and Γ. They were interpolated to 4×4×4 wavevectors, with the long-ranged forces of the Born charges. A mode's diffusivity sums its couplings to the others by the heat flux, and we gave that sum's delta function a Gaussian's standard deviation of 0.32 meV, which is four spacings of the lower half of the modes. The modes have Bose–Einstein statistics, and the structure is frozen at every temperature. Anharmonicity, the long free paths of sound waves, any electrons' heat and a film's interfaces are left out.", "known_error": "It usually reads low, and it failed its check on changes. For about 35 chalcogenide glasses and films at room temperature, it gave a median of about 0.75 of the measured value, and 0.6 to 1.15 for eight in ten. Most bulk selenides read about 0.7, as did Ge₂Sb₂Te₅, the best-measured film, while one laboratory's films and two Te-rich glasses mostly read high. It followed the changes among bulk Ge–Ga–Se glasses, but among like tellurides it did worse than assuming none. Other temperatures are unchecked, and many such glasses soften or crystallise below 600 K.", "at_300_k_w_per_m_k": 0.125, "along_x_y_and_z_at_300_k_w_per_m_k": [0.13, 0.136, 0.108], "by_temperature_w_per_m_k": {"100 K": 0.117, "150 K": 0.121, "200 K": 0.123, "250 K": 0.124, "300 K": 0.125, "400 K": 0.125, "500 K": 0.125, "600 K": 0.126}}, "dielectric_response": {"method": "Perturbation theory in r²SCAN+rVV10 by our DFT code, on one shifted k-point, with the ions' part from the harmonic modes at Γ. One soft mode can dominate that part in a cell.", "known_error": "These weren't checked against measurements, and defect levels in a quenched cell's gap can inflate them. In 99 chalcogenide cells the electronic constant was a median 6% above that of a method in VASP, and the static one 9%. In this cell, the program warned that the k-points may be too few for this response.", "electronic_dielectric_constant": 12.2, "static_dielectric_constant": 20.5, "mean_born_charges_e": {"As": 1.95, "Se": -1.47, "Te": -0.02}}, "run_times": ["r²SCAN+rVV10 relaxation, perturbation theory with a field and Allen–Feldman sums in our DFT code (100 atoms): 2,937 s on 16 vCPUs (AMD EPYC)."]}